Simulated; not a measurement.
{"formula": "Gd6C3Cl5", "space_group": "C2/m", "property": "relaxed structure and formation energy", "method": {"name": "r²SCAN", "program": "dft", "known_error": "On oxides and halides in our tests, it missed measured formation enthalpies by 0.07 eV per atom and volumes by 1% on average. Its competing phases and elements may have used any of our builds. Put on one zero, their energies agreed within 0.13 meV per atom in nine of ten, but about one magnetic run in fifty ended in another state."}, "notes": ["A learned potential took the relaxation's first steps, and DFT finished it. No distortion of lower symmetry was looked for, except any that an order of spins or orbitals brings, so the crystal may be unstable against one.", "The hull is built from a list of measured and predicted phases of these elements, in the same method. Most of those were relaxed by a learned potential and then loosely by DFT, which in a few left the potential's cell as it was.", "The states at the Fermi level are averaged over about 0.1 eV.", "A label such as Gd1 counts that element's sites, in the structure's order.", "Our list of phases has no other structure of this formula, so none was compared.", "Without a U, r²SCAN can turn an insulating oxide or halide with moments into a metal.", "r²SCAN can choose the wrong magnetic order in a metal."], "caution": "Some of these results are doubtful; see the notes after them.", "values": {"formation_energy_eV_per_atom": -1.613, "energy_above_hull_meV_per_atom": 0, "cohesive_energy_eV_per_atom": 5.43, "band_gap_eV": 0.0, "states_at_fermi_level_per_eV_per_atom": 0.11, "unenhanced_sommerfeld_coefficient_mJ_per_K2_per_mol_of_atoms": 0.25, "density_g_per_cm3": 6.2, "volume_Å3_per_atom": 22.14, "magnetic_order": "antiferromagnetic", "kind_of_order_is_decided_in_this_method": false, "net_moment_μB_per_formula_unit": 0.0, "dimensions_of_bonding": 3, "is_polar": false, "nearest_neighbours_Å": {"Gd–C": 2.45, "Gd–Cl": 2.7}, "neighbours": {"Gd1": "2 C at 2.45 Å (98° apart), 4 Cl (1 at 2.70, 1 at 2.73 and 2 at 2.93 Å) and 1 Gd at 3.40 Å [GdC₂Cl₄ octahedron, angles 78 to 98°]", "Gd2": "4 C (2 at 2.57, 1 at 2.69 and 1 at 2.70 Å), 2 Cl at 2.88 Å and 1 Gd at 3.40 Å [GdC₄Cl₂ octahedron, angles 80 to 94°]", "Gd3": "3 C (2 at 2.51 and 1 at 2.55 Å) and 3 Cl (1 at 2.82 and 2 at 2.84 Å) [GdC₃Cl₃ octahedron, angles 81 to 97°]", "C1": "6 Gd (4 at 2.51 and 2 at 2.70 Å)", "C2": "6 Gd at 2.45 to 2.69 Å", "Cl1": "4 Gd at 2.93 Å", "Cl2": "3 Gd (1 at 2.70 and 2 at 2.84 Å)", "Cl3": "4 Gd (1 at 2.73, 1 at 2.82 and 2 at 2.88 Å)"}, "lowest_mixture_of_other_formulas": [{"formula": "Gd4C2Cl3", "space_group": "Pnma", "share_of_atoms": 0.868, "formation_energy_eV_per_atom": -1.544, "structure_is_from": "the Materials Project"}, {"formula": "Gd10C4Cl17", "space_group": "P-1", "share_of_atoms": 0.111, "formation_energy_eV_per_atom": -2.131, "structure_is_from": "OQMD"}, {"formula": "GdCCl", "space_group": "C2/m", "share_of_atoms": 0.021, "formation_energy_eV_per_atom": -1.46, "structure_is_by_analogy": true}], "energy_above_that_mixture_meV_per_atom": -6}, "measured": ["Measured at an unlisted temperature: a = 16.688 Å, b = 3.697 Å, c = 12.824 Å and β = 128.26° (Simon et al., Journal of the Less-Common Metals 137, 343, 1988; COD 1530765). The relaxed volume is 0.2% smaller. In the measured cell, the relaxed fractional coordinates put every atom within 0.07 Å of its measured place.", "Measured: volume 22.19 Å³/atom (diffraction)."], "structure": {"cell": {"a": 16.5, "b": 3.696, "c": 12.822, "beta": 127.56}, "sites": [["Gd", "4i", 0.072, 0, 0.7176], ["Gd", "4i", 0.1819, 0, 0.0439], ["Gd", "4i", 0.4556, 0, 0.8405], ["C", "2a", 0, 0, 0], ["C", "4i", 0.3761, 0, 0.1277], ["Cl", "2d", 0, 0.5, 0.5], ["Cl", "4i", 0.1242, 0, 0.3696], ["Cl", "4i", 0.2496, 0, 0.7445]], "relaxed_in": "r²SCAN", "before_relaxation": {"source": "a measured one from the Crystallography Open Database", "space_group": "C2/m", "cell": {"a": 16.688, "b": 3.697, "c": 12.824, "beta": 128.26}, "sites": [["Gd", "4i", 0.0692, 0, 0.7153], ["Gd", "4i", 0.1848, 0, 0.0463], ["Gd", "4i", 0.4535, 0, 0.8388], ["C", "2a", 0, 0, 0], ["C", "4i", 0.376, 0, 0.129], ["Cl", "2d", 0, 0.5, 0.5], ["Cl", "4i", 0.1265, 0, 0.3725], ["Cl", "4i", 0.245, 0, 0.7392]]}}, "notes_on_the_results": {"notes": ["Through its 2 C and 4 Cl, Gd1 shares edges with 8 Gd, and corners with 5 Gd (Gd–C/Cl–Gd 166 to 180°). Through its 4 C and 2 Cl, Gd2 shares edges with 11 Gd, and corners with 4 Gd (Gd–C–Gd 169 to 180°). Through its 3 C and 3 Cl, Gd3 shares edges with 9 Gd, and corners with 4 Gd (Gd–C/Cl–Gd 166 to 180°).", "The formation energy is relative to ferromagnetic hcp Gd, graphite and Cl₂ molecules.", "The relaxed crystal is itself among the listed phases, and the Materials Project or the COD lists a sample in its space group.", "The magnetic order is undecided, since the lowest states are too close to rank with confidence.", "Its electrons could fill whole bands, but these overlap the next by at least 0.93 eV."]}, "run_times": {"relaxation_and_ground_state": ["r²SCAN single point (14 atoms, 36 k-points, spin-polarised): 39 s on 4 vCPUs (AMD EPYC).", "r²SCAN single point, 41 runs (spin-polarised): from 12 s (14 atoms, 144 k-points, light settings) to 79 s (56 atoms, 48 k-points, light settings) on 16 vCPUs, summing to 19 min.", "r²SCAN relaxation, 3 runs (spin-polarised): from 30 s (14 atoms, 120 k-points, 6 steps) to 2.1 min (28 atoms, 160 k-points, 5 steps) on 16 vCPUs (AMD EPYC), summing to 3.9 min.", "r²SCAN single point with band energies (28 atoms, 160 k-points, bands at 132 k-points, spin-polarised): 2.5 min on 16 vCPUs (AMD EPYC).", "Together these used 6.9 vCPU-hours."]}}